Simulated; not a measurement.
{"material": "amorphous Hf₂Si₂O₅N₂", "defect": "Ni in place of Si", "method": "These results are calculated by density functional theory, in the hybrid HSE06 unless a key names another functional. The film is modelled by 6 periodic cells, with no surface, which were chosen from 12 for a low energy, a wide gap and few dangling bonds. First the learned potential PET-MAD-S 1.6 quenched them from the melt at about 70 K/ps, with springs to keep hot anions from pairing. r²SCAN then aged each by keeping whichever of over 100 local disturbances lowered it, and r²SCAN+rVV10 relaxed it to zero stress. Plain r²SCAN then relaxed its atoms once more. Each site is a random Si atom of a cell. The film only relaxes about the defect, and isn't melted or annealed with it, so an impurity that was there during growth may be bonded otherwise. Our plane-wave PAW DFT code relaxed each charge at fixed volume and spin, first in r²SCAN (500 eV) from distorted starts and from the neighbouring charges' structures, and then in HSE06 (450 eV) from the best of those, at Γ. Spin–orbit coupling and zero-point motion are left out. Charged cells have Kumagai and Oba's correction, and vertical levels that of Gake et al., both in our own code, with the film's dielectric constants from perturbation theory in r²SCAN, at Γ in one to three of its cells.", "known_error": "In our tests, mostly on vacancies, H and main-group guests in oxides and nitrides, a site's thermodynamic level in HSE06 moved by 0.05 eV in VASP at the same structures (root mean square), by 0.2 in a cell four times as large, and by 0.2 with 60% more starts, which moved a mean of six sites by 0.1. Most hardly moved, and a few by 1 eV or more. Those starts moved HSE06's vertical levels by 0.4 eV, and formation energies in both HSE06 and r²SCAN by 0.2, apart from two sites in Si₃N₄. Where we compared them, HSE06's gaps of such cells lay from about 1.5 eV under measured ones (SiO₂ and AlN) to about 1 over (Nb₂O₅), so whether a level near an edge is in a real film's gap isn't settled.", "check_against_measurements": "We found no measured level of an identified defect in an amorphous nitride. In HSE06, eleven vertical levels in amorphous oxides were 0.9 eV from measured absorption, photoemission and detrapping energies (root mean square), which misses our bar of 0.6, though an absorption also has the attraction that these leave out. The error in a change was 1.2 eV, against 2.1 for predicting none. HSE06's thermodynamic levels in two silicate glasses failed against redox potentials in melts: under 80% of pairs were in order, and changes were worse than predicting none. A melt compensates each charge and these cells don't, and the errors follow the defect's charge, by about 1 eV for each unit.", "definitions": "A level is the Fermi level at which two relaxed charges are equal in energy, whatever barrier lies between them. A vertical level keeps the atoms of its first charge, and has no attraction between electron and hole. Each method's edges are its own highest filled and lowest empty levels of the same cell with nothing added. They can be tail states, and they and the film's own traps can lie on the miscoordinated atoms that a fast quench leaves. U is the level at which a charge gains an electron less that at which it loses one. It is given only at sites where every carrier is on or beside the defect, and the spin on the Ni changes in both steps with no bond between anions made or broken, so its mean needn't be the difference of the mean levels. A carrier counts as spread if under about half of it lies in a sphere of 15 atoms' volume. So small a cell can't hold a shallow, hydrogen-like state. A state with no unpaired electron is spin-restricted. Each method has its own state of each charge, which is the lowest that it found, except that one with a spread carrier has to be 0.7 eV lower to count, and one with a carrier trapped elsewhere 0.5 eV. Charges that weren't tried can be lower, as the film itself can trap further carriers. A bond is any contact within 0.45 Å of the covalent radii's sum that no third atom bridges at over 80°. Formation energies have the Fermi level at the method's own valence edge, and exchange atoms with fcc Ni and Si. They leave out what the glass itself gained, where undoing the defect shows a gain. If the Ni held all the change, its formal valence would be the charge plus 4. An atom's spin or share is that in its Voronoi cell.", "charges_tried": ["+1", "0", "−1", "−2", "−3"], "site": "3 of 6", "place_angstrom": [7.15, 10.2, -0.09], "bonds_of_the_Si_that_was_there_in_r2scan": "O at 1.62, O at 1.69, N at 1.70, N at 1.78 Å", "the_host_cells_atoms_by_number_of_bonds_in_r2scan": {"Hf": {"5": 3, "6": 10, "7": 6, "8": 1}, "N": {"3": 8, "4": 12}, "O": {"2": 19, "3": 29, "4": 2}, "Si": {"4": 20}}, "structure_before_relaxing_made_from_the_r2scan_host": {"lattice_angstrom": [[11.173, -0.176, -0.069], [-0.179, 10.905, -0.076], [-0.07, -0.076, 11.481]], "positions_angstrom": {"Hf1": [9.82, 8.28, 0.69], "Hf2": [6.39, 10.63, 3.7], "Hf3": [3.21, 0.43, 2.74], "Hf4": [1.34, 8.07, 3.59], "Hf5": [1.79, 8.19, 10.33], "Hf6": [5.56, 7.29, 6.98], "Hf7": [5.02, 3.92, 2.46], "Hf8": [0.6, 6.17, 7.95], "Hf9": [10.5, 5.46, 2.31], "Hf10": [8.42, 5.91, 7.16], "Hf11": [3.77, 10.14, 5.66], "Hf12": [1.84, 3.45, 2.27], "Hf13": [9.34, 8.34, 8.86], "Hf14": [0.58, 10.73, 4.97], "Hf15": [7.4, 6.37, 3.82], "Hf16": [4.96, 10.08, 8.61], "Hf17": [9.96, 3.58, 8.81], "Hf18": [3.8, 6.68, 1.12], "Hf19": [6.39, 7.44, 10.22], "Hf20": [0.14, 4.32, 5.33], "N21": [3.0, 10.17, 9.88], "N22": [1.26, 10.11, 2.89], "N23": [10.41, 0.23, 6.31], "N24": [4.33, 10.01, 3.67], "N25": [6.77, 5.69, 5.77], "N26": [5.77, 7.52, 0.62], "N27": [3.21, 7.57, 2.92], "N28": [-0.15, 3.75, 3.24], "N29": [8.05, 8.77, 10.76], "N30": [10.16, 4.67, 6.95], "N31": [0.41, 4.94, 9.56], "N32": [5.6, 9.84, 10.6], "N33": [5.9, 3.23, 7.0], "N34": [0.13, 6.4, 4.53], "N35": [2.65, 0.86, 4.87], "N36": [6.21, 8.26, 3.45], "N37": [6.58, 3.26, 1.05], "N38": [10.32, 7.41, 7.2], "N39": [2.17, 6.42, 11.23], "N40": [5.38, 3.5, 9.83], "O41": [4.33, 7.89, 5.35], "O42": [5.39, 3.59, 4.41], "O43": [4.85, 5.0, 0.46], "O44": [5.8, 5.7, 2.91], "O45": [6.05, 0.85, 8.27], "O46": [3.55, 0.02, 7.58], "O47": [10.53, 1.79, 8.65], "O48": [4.35, 5.33, 6.32], "O49": [3.27, 4.53, 8.61], "O50": [7.12, 5.39, 10.91], "O51": [9.33, 2.32, 4.76], "O52": [8.28, 7.71, 2.04], "O53": [7.72, 0.86, 0.13], "O54": [3.26, 2.95, 6.56], "O55": [5.73, 0.74, 5.55], "O56": [3.17, 4.92, 2.18], "O57": [9.19, 3.77, 10.67], "O58": [1.89, 7.54, 8.53], "O59": [3.61, 2.39, 2.49], "O60": [2.57, 3.73, 10.94], "O61": [8.31, -0.14, 4.65], "O62": [9.6, 10.22, 8.66], "O63": [3.36, 8.66, 0.29], "O64": [2.17, 3.65, 4.31], "O65": [8.97, 2.17, 2.0], "O66": [6.62, 1.28, 2.65], "O67": [8.96, 6.23, 9.4], "O68": [0.69, 4.64, 0.92], "O69": [8.75, 5.17, 3.04], "O70": [10.76, 0.79, 3.36], "O71": [9.62, 6.13, 0.47], "O72": [10.89, 8.16, 10.39], "O73": [1.35, 1.44, 1.63], "O74": [0.79, 2.49, 5.97], "O75": [1.96, 9.22, 5.37], "O76": [1.73, 5.15, 6.59], "O77": [4.94, 7.91, 8.85], "O78": [6.12, 5.7, 8.39], "O79": [7.99, 1.48, 6.75], "O80": [5.44, 9.36, 6.83], "O81": [8.77, 7.02, 5.28], "O82": [7.54, 7.78, 7.85], "O83": [10.33, 10.18, 1.06], "O84": [6.92, 9.84, 1.54], "O85": [10.72, 8.76, 4.64], "O86": [3.07, 1.92, 9.27], "O87": [7.95, 4.03, 8.35], "O88": [1.12, 0.15, 8.35], "O89": [0.06, 7.61, 2.02], "O90": [4.17, 0.23, 1.01], "Si91": [2.61, 0.43, 8.86], "Si92": [5.66, 4.38, 5.75], "Si93": [6.31, 4.06, 8.46], "Si94": [2.3, 2.42, 5.38], "Si95": [6.02, 4.16, 11.29], "Si96": [10.72, 0.36, 7.96], "Si97": [0.38, 0.22, 2.14], "Si98": [9.03, 0.92, 5.64], "Si99": [1.39, 4.95, 10.96], "Si100": [10.34, 7.39, 5.42], "Si101": [8.78, 5.3, 10.76], "Si102": [3.14, 4.48, 7.02], "Si103": [9.96, 2.28, 3.25], "Si104": [4.07, 10.05, -0.21], "Si105": [6.72, 8.21, 1.81], "Si106": [4.5, 8.25, 3.76], "Si107": [7.47, 1.9, 1.4], "Si108": [3.61, 3.38, 9.73], "Si109": [6.37, 1.56, 6.84], "Ni110": [7.15, 10.2, -0.09]}}, "gap_in_hse06_ev": 4.3, "gap_in_r2scan_ev": 3.34, "levels": [{"charges": "+1/0", "above_valence_edge_in_hse06_ev": 0.49, "below_conduction_edge_in_hse06_ev": 3.81, "above_valence_edge_in_r2scan_ev": 0.06}, {"charges": "0/−1", "above_valence_edge_in_hse06_ev": 0.89, "below_conduction_edge_in_hse06_ev": 3.41, "above_valence_edge_in_r2scan_ev": 0.76, "notes_on_hse06": ["Here a carrier lies mainly on the film's atoms beyond the defect's first neighbours at charge −1, in a trap that the film has anyway or that the defect made."]}, {"charges": "−1/−2", "above_valence_edge_in_hse06_ev": 1.54, "below_conduction_edge_in_hse06_ev": 2.76, "above_valence_edge_in_r2scan_ev": 0.72, "notes_on_hse06": ["Here a carrier lies mainly on the film's atoms beyond the defect's first neighbours at charge −1, in a trap that the film has anyway or that the defect made."]}, {"charges": "−2/−3", "above_valence_edge_in_hse06_ev": 3.98, "below_conduction_edge_in_hse06_ev": 0.33, "above_valence_edge_in_r2scan_ev": 3.14}], "vertical_levels": [{"from_charge": "−2", "to_charge": "−3", "above_valence_edge_in_hse06_ev": 5.03, "below_conduction_edge_in_hse06_ev": -0.72, "notes_on_hse06": ["Here it lies within the conduction band."]}, {"from_charge": "−3", "to_charge": "−2", "above_valence_edge_in_hse06_ev": 2.72, "below_conduction_edge_in_hse06_ev": 1.59}], "states_in_hse06": [{"charge": "+1", "unpaired_electrons": 1, "carriers": "on or beside the defect", "lowest_of_the_charges_tried_at_fermi_levels": "below 0.49 eV", "formation_energy_in_r2scan_ev": 5.76, "correction_included_in_hse06_ev": 0.11, "bonds_of_the_added_Ni": "O at 1.80, N at 1.87, N at 1.99, O at 2.03 Å", "atoms_with_most_spin": [{"atom": "Ni110", "spin": 1.16}, {"atom": "N39", "spin": 0.85, "from_the_added_atom_angstrom": 6.4, "bonds": "Si at 1.74, Hf at 2.16, Hf at 2.31 Å"}, {"atom": "N26", "spin": -0.79, "from_the_added_atom_angstrom": 3.1, "bonds": "Si at 1.72, Hf at 2.13, Hf at 2.25 Å"}, {"atom": "N32", "spin": -0.16, "from_the_added_atom_angstrom": 1.9, "bonds": "Si at 1.75, Ni at 1.87, Hf at 2.16, Hf at 2.27 Å"}], "other_minima": [{"uncorrected_energy_over_this_in_hse06_ev": 0.0, "unpaired_electrons": 3, "carriers": "some trapped elsewhere in the film"}, {"uncorrected_energy_over_this_in_hse06_ev": 0.0, "unpaired_electrons": 5, "carriers": "some trapped elsewhere in the film"}], "unpaired_electrons_tried_in_either_method": [1, 3, 5], "starts": {"HSE06": 9, "r²SCAN": 29}, "largest_force_ev_per_angstrom": 0.026, "relaxed_positions_of_atoms_that_moved_over_0.15_angstrom": {"Hf2": [6.34, 10.92, 3.71], "Hf7": [5.02, 3.74, 2.6], "Hf18": [3.92, 6.64, 1.33], "Hf19": [6.18, 7.4, 10.39], "N26": [5.82, 7.8, 0.96], "N29": [8.05, 8.46, 10.72], "N32": [5.65, 9.59, 10.65], "N36": [6.28, 8.24, 3.66], "N37": [6.39, 3.55, 1.04], "O43": [5.01, 5.77, -0.26], "O44": [5.63, 5.74, 2.68], "O50": [7.26, 5.48, 10.86], "O52": [8.37, 7.8, 2.13], "O53": [7.35, 1.14, 0.11], "O56": [3.34, 4.75, 1.96], "O61": [8.27, 0.06, 4.63], "O63": [3.47, 8.46, 0.18], "O65": [8.74, 2.26, 2.08], "O66": [6.31, 1.66, 2.69], "O67": [9.21, 6.12, 9.29], "O84": [7.04, 10.09, 1.84], "O90": [4.16, 0.04, 1.08], "Si95": [5.98, 4.43, 11.2], "Si105": [6.91, 8.51, 2.1], "Si107": [7.24, 2.11, 1.38], "Ni110": [7.35, 10.27, -0.15]}}, {"charge": "0", "unpaired_electrons": 2, "carriers": "on or beside the defect", "lowest_of_the_charges_tried_at_fermi_levels": "above 0.49 eV and below 0.89 eV", "formation_energy_in_r2scan_ev": 5.82, "bonds_of_the_added_Ni": "O at 1.84, N at 1.98, O at 2.07, N at 2.17 Å", "atoms_with_most_spin": [{"atom": "Ni110", "spin": 1.74}, {"atom": "N39", "spin": 0.85, "from_the_added_atom_angstrom": 6.5, "bonds": "Si at 1.73, Hf at 2.17, Hf at 2.31 Å"}, {"atom": "N26", "spin": -0.76, "from_the_added_atom_angstrom": 3.1, "bonds": "Si at 1.72, Hf at 2.11, Hf at 2.26 Å"}], "other_minima": [{"uncorrected_energy_over_this_in_hse06_ev": -0.01, "unpaired_electrons": 4, "carriers": "some trapped elsewhere in the film"}, {"uncorrected_energy_over_this_in_hse06_ev": 0.16, "unpaired_electrons": 2}, {"uncorrected_energy_over_this_in_hse06_ev": 0.21, "unpaired_electrons": 4, "carriers": "some trapped elsewhere in the film"}, {"uncorrected_energy_over_this_in_hse06_ev": 0.21, "unpaired_electrons": 2, "carriers": "some trapped elsewhere in the film"}], "unpaired_electrons_tried_in_either_method": [0, 2, 4], "starts": {"HSE06": 5, "r²SCAN": 26}, "largest_force_ev_per_angstrom": 0.038, "relaxed_positions_of_atoms_that_moved_over_0.15_angstrom": {"Hf2": [6.32, 11.0, 3.68], "Hf7": [5.03, 3.75, 2.59], "Hf18": [3.91, 6.66, 1.33], "Hf19": [6.2, 7.49, 10.44], "N26": [5.8, 7.85, 0.99], "N29": [8.12, 8.37, 10.67], "N31": [0.47, 4.76, 9.54], "N32": [5.56, 9.59, 10.66], "N36": [6.28, 8.23, 3.67], "N37": [6.4, 3.63, 1.03], "O43": [5.02, 5.82, -0.26], "O44": [5.62, 5.74, 2.7], "O50": [7.27, 5.51, 10.83], "O51": [9.41, 2.43, 4.81], "O52": [8.36, 7.85, 2.11], "O53": [7.48, 1.27, 0.1], "O56": [3.33, 4.77, 1.95], "O58": [1.9, 7.39, 8.59], "O61": [8.25, 0.1, 4.6], "O63": [3.38, 8.48, 0.23], "O65": [8.74, 2.36, 2.12], "O66": [6.32, 1.74, 2.66], "O67": [9.26, 6.07, 9.25], "O70": [10.63, 0.82, 3.28], "O81": [8.77, 6.9, 5.18], "O82": [7.61, 7.72, 7.7], "O84": [6.99, 10.14, 1.89], "O90": [4.09, 0.07, 1.05], "Si95": [5.99, 4.48, 11.18], "Si105": [6.89, 8.55, 2.12], "Si107": [7.29, 2.2, 1.35], "Ni110": [7.37, 10.34, -0.14]}}, {"charge": "−1", "unpaired_electrons": 3, "carriers": "some trapped elsewhere in the film", "lowest_of_the_charges_tried_at_fermi_levels": "above 0.89 eV and below 1.54 eV", "formation_energy_in_r2scan_ev": 6.58, "correction_included_in_hse06_ev": 0.12, "bonds_of_the_added_Ni": "O at 1.84, N at 1.98, O at 2.05, N at 2.15 Å", "atoms_with_most_spin": [{"atom": "Ni110", "spin": 1.74}, {"atom": "N26", "spin": 0.74, "from_the_added_atom_angstrom": 3.2, "bonds": "Si at 1.72, Hf at 2.09, Hf at 2.30 Å"}, {"atom": "N32", "spin": 0.2, "from_the_added_atom_angstrom": 2.0, "bonds": "Si at 1.72, Ni at 1.98, Hf at 2.12, Hf at 2.23 Å"}], "other_minima": [{"uncorrected_energy_over_this_in_hse06_ev": 0.66, "unpaired_electrons": 3, "carriers": "on or beside the defect"}, {"uncorrected_energy_over_this_in_hse06_ev": 0.77, "unpaired_electrons": 1, "carriers": "on or beside the defect"}], "unpaired_electrons_tried_in_either_method": [1, 3], "starts": {"HSE06": 3, "r²SCAN": 22}, "largest_force_ev_per_angstrom": 0.034, "relaxed_positions_of_atoms_that_moved_over_0.15_angstrom": {"Hf2": [6.32, 10.93, 3.67], "Hf7": [5.03, 3.79, 2.62], "Hf19": [6.2, 7.47, 10.44], "N26": [5.71, 7.86, 0.95], "N29": [8.1, 8.38, 10.67], "N32": [5.53, 9.58, 10.68], "N36": [6.26, 8.24, 3.64], "N37": [6.4, 3.6, 1.05], "O43": [5.03, 5.79, -0.2], "O50": [7.27, 5.49, 10.85], "O53": [7.48, 1.26, 0.11], "O56": [3.34, 4.8, 1.95], "O61": [8.25, 0.06, 4.6], "O65": [8.76, 2.36, 2.12], "O66": [6.35, 1.69, 2.68], "O67": [9.23, 6.07, 9.25], "O82": [7.6, 7.72, 7.69], "O84": [6.98, 10.11, 1.85], "Si95": [5.99, 4.46, 11.21], "Si105": [6.83, 8.52, 2.07], "Si107": [7.29, 2.18, 1.37], "Ni110": [7.34, 10.33, -0.16]}}, {"charge": "−2", "unpaired_electrons": 2, "carriers": "on or beside the defect", "lowest_of_the_charges_tried_at_fermi_levels": "above 1.54 eV and below 3.98 eV", "formation_energy_in_r2scan_ev": 7.3, "correction_included_in_hse06_ev": 0.42, "bonds_of_the_added_Ni": "O at 1.84, N at 1.97, O at 2.04, N at 2.15 Å", "atoms_with_most_spin": [{"atom": "Ni110", "spin": 1.73}], "unpaired_electrons_tried_in_either_method": [0, 2], "starts": {"HSE06": 2, "r²SCAN": 16}, "largest_force_ev_per_angstrom": 0.021, "relaxed_positions_of_atoms_that_moved_over_0.15_angstrom": {"Hf2": [6.34, 10.88, 3.64], "Hf7": [5.04, 3.77, 2.64], "Hf19": [6.15, 7.55, 10.58], "N26": [5.7, 7.77, 1.01], "N29": [8.09, 8.39, 10.7], "N32": [5.53, 9.68, 10.61], "N36": [6.27, 8.26, 3.66], "N37": [6.39, 3.6, 1.04], "O42": [5.35, 3.47, 4.55], "O43": [4.95, 5.73, -0.26], "O50": [7.24, 5.5, 10.84], "O53": [7.53, 1.27, 0.12], "O56": [3.36, 4.79, 1.96], "O61": [8.26, 0.06, 4.58], "O65": [8.76, 2.4, 2.12], "O66": [6.36, 1.67, 2.67], "O67": [9.21, 6.06, 9.27], "O70": [10.64, 0.84, 3.28], "O78": [6.27, 5.63, 8.25], "O82": [7.61, 7.71, 7.68], "O84": [6.98, 10.09, 1.84], "Si95": [5.97, 4.46, 11.19], "Si105": [6.78, 8.48, 2.04], "Si107": [7.3, 2.19, 1.37], "Ni110": [7.33, 10.35, -0.15]}}, {"charge": "−3", "unpaired_electrons": 1, "carriers": "on or beside the defect", "lowest_of_the_charges_tried_at_fermi_levels": "above 3.98 eV", "formation_energy_in_r2scan_ev": 10.44, "correction_included_in_hse06_ev": 1.09, "bonds_of_the_added_Ni": "O at 1.91, N at 1.99, N at 2.05 Å", "atoms_with_most_spin": [{"atom": "Ni110", "spin": 0.96}], "other_minima": [{"uncorrected_energy_over_this_in_hse06_ev": 0.36, "unpaired_electrons": 3, "carriers": "some trapped elsewhere in the film"}], "unpaired_electrons_tried_in_either_method": [1, 3], "starts": {"HSE06": 2, "r²SCAN": 15}, "largest_force_ev_per_angstrom": 0.032, "relaxed_positions_of_atoms_that_moved_over_0.15_angstrom": {"Hf1": [9.68, 8.33, 0.63], "Hf2": [6.31, 10.97, 3.67], "Hf7": [5.07, 3.72, 2.61], "Hf19": [6.14, 7.61, 10.63], "N25": [6.82, 5.57, 5.67], "N26": [5.68, 7.78, 1.07], "N29": [8.11, 8.29, 10.65], "N31": [0.5, 4.82, 9.56], "N32": [5.47, 9.65, 10.65], "N36": [6.24, 8.16, 3.72], "N37": [6.4, 3.56, 0.99], "O42": [5.32, 3.46, 4.55], "O43": [4.96, 5.74, -0.23], "O44": [5.76, 5.54, 2.92], "O50": [7.24, 5.5, 10.82], "O52": [8.28, 7.87, 2.11], "O53": [7.51, 1.18, 0.1], "O56": [3.37, 4.77, 1.96], "O61": [8.24, 0.07, 4.61], "O63": [3.23, 8.67, 0.38], "O65": [8.76, 2.36, 2.1], "O66": [6.35, 1.73, 2.67], "O67": [9.23, 6.04, 9.24], "O69": [8.77, 5.23, 2.9], "O70": [10.63, 0.84, 3.29], "O78": [6.31, 5.64, 8.21], "O81": [8.81, 6.87, 5.2], "O82": [7.64, 7.72, 7.62], "O84": [6.92, 10.11, 2.01], "Si95": [5.97, 4.46, 11.19], "Si105": [6.75, 8.52, 2.11], "Si107": [7.3, 2.13, 1.3], "Ni110": [7.43, 10.25, -0.5]}}]}